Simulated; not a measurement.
{"film": "amorphous In–Ga–Zn oxide (In:Ga:Zn = 1:3:2)", "defect": "two H in an oxygen vacancy", "method": "Plane-wave PAW DFT in VASP 6.6.1, with the potentials In_d, Ga_d_GW, Zn, O and H, at 450 eV, in a periodic amorphous cell of about 72 metal atoms, made self-consistent at the one k-point (¼, ¼, ¼). Each run begins with a rough one in PBEsol, which in a charged cell gives a BRMIX warning, as it starts from neutral atoms. Every run is a single point at a structure that r²SCAN relaxed in our DFT code, in a cell that a learned potential had quenched. A defect's structure is a minimum from a search about one site. It needn't be the lowest there, nor its charge the stable one. The cell has one defect for about 100 O, and a uniform background cancels any charge. Its O are matched to the perfect film's by the least movement, which also names any vacant site, and a distance from the defect is from the nearest of that site and its H. r²SCAN and LAK are meta-GGAs, and HSE06 is a screened hybrid. A shift is a core electron's binding energy, as XPS sees it, less its element's mean in the perfect cell. An initial-state shift has no hole, and is that of the depth of r²SCAN's 1s level, for the metals too. A shift with the hole comes from the cost in total energy of taking an electron from one atom's O 1s, In 3d, Ga 2p or Zn 2p shell and out of the cell, while the valence electrons relax, without spin, and the atoms and the other core electrons are held. That cost less the 1s level's depth is set against its mean over eight O, or two atoms of that metal, drawn at random from the perfect cell, and the difference is added to the initial-state shift. A defect's cell is aligned with the perfect one on the levels of the half of the atoms that lie furthest from the defect. The atoms described are any hydroxyl's O, the nearest metal to any H on metal and, where electrons are trapped, the nearby metal or pair of metals whose spheres gain most s electrons in r²SCAN. Beside an H, those must also match the metals that hold the electrons in our DFT code. If that leaves no O or no metal, the most changed one is added, which is that within 4 Å whose 1s level the defect moves most, up or down. In, Ga and Zn count as bonded to O within 2.65, 2.35 and 2.5 Å, and to H within 2.45, 2.2 and 2.25, and H to O within 1.3.", "film's_making": "The film is modelled by 8 cubic, periodic and stoichiometric cells of 168 atoms, with no surface and no hydrogen of their own. A learned potential cooled each from a melt, at 10 K/ps from 1,900 to 700 K, at no pressure. r²SCAN relaxed the cells to zero pressure, though a cube keeps a shear stress of about 1 GPa, and aged them: it put a vacancy (neutral, and +2) or a proton at each O, or a hydride beside each metal atom, relaxed, undid that and relaxed again, and kept any form that was over 0.04 eV lower with no O–O or metal–metal bond. A wider search can still find lower ones. A sputtered or ALD film isn't made so, and its structure may differ.", "known_errors": "An initial-state shift can have the wrong sign beside a defect: in our first 450 or so defects, r²SCAN's hole added 0.4 to 1.0 eV at a hydroxyl, and took 0.3 to 1.0 eV from a metal with trapped electrons, 0.2 ± 0.1 from a hydride's metal and 0.1 ± 0.2 from an O beside a vacancy. Beside a charged defect that was alone, with no free carriers, the shifts would be roughly 0.2 eV higher for each positive charge and lower for each negative one, which can be 100% of them, and that isn't added. The few drawn atoms leave the zero of the shifts with a hole unsure by about 0.04 eV, or 8% of a shift of 0.5 eV. In five defects' cells, a cutoff of 600 eV or four k-points moved r²SCAN's shifts by at most 0.01 eV, or 2% of their mean size. Between gases, such shifts were within about 5% of those of PySCF with all electrons, though each metal had only two or three gases. No larger cell was tried, and no second code has repeated a film.", "lab_check": "Against hydroxyls' measured O 1s shifts in eight crystalline hydroxides and oxyhydroxides, r²SCAN's were 14% (0.16 eV) off on average, mostly too small, which passes our bar of 25%. LAK's and HSE06's were 12% off. In amorphous InGaZnO₄, ZnGa₂O₄ and ZnAl₂O₄, seven separations of O 1s from a metal's line, less the same in that metal's own oxide, were 92% (0.23 eV) off in r²SCAN, which misses that bar, though the sources themselves scatter by 0.1 to 0.3 eV. The shifts of metal–metal bonds in GaSe and InSe had the right sign and were 33% too small, but are too few for a test. No shift at a vacancy or a hydride was checked.", "series": "XPS shifts: pairs of H in oxygen vacancies in amorphous In–Ga–Zn oxide (In:Ga:Zn = 1:3:2)", "cell": {"name": "cell 7, site 104", "atoms_with_no_defect": "In12 Ga36 Zn24 O96", "side_Å": 12.93, "film's_density_g/cm³": 5.48}, "charge": "+2", "hydrogen_is": "one H on metal and a hydroxyl", "metals_about_the_vacant_site_in_the_perfect_film": "Ga2Zn", "atoms_within_4_Å_of_the_defect_or_described_below,_by_their_numbers_in_this_cell,_xyz_in_Å": "the vacant site: -0.36 -0.08 0.08; H 167: 0.00 0.00 0.00; H 168: 0.49 3.20 0.95; O 108: 0.35 2.59 1.70; Ga 37: 0.56 0.95 -1.27; Ga 32: 1.26 -0.94 0.76; O 150: 1.03 4.70 -0.48; Ga 42: -1.52 2.35 1.93; Zn 66: 2.13 1.83 2.23; O 121: 2.01 1.90 -0.70; O 128: -2.15 3.10 0.35; O 91: 1.51 -0.06 2.30; O 166: 0.95 -0.19 -2.62; O 137: 2.73 -0.72 -0.30; O 76: -0.86 1.93 -1.89; O 95: 1.78 4.87 2.86; O 72: 0.71 -2.66 0.75; Zn 56: -2.96 -0.41 1.25; O 147: -0.97 5.66 1.53; In 3: 1.37 6.03 1.20; Ga 27: 2.15 3.58 -1.50; O 103: -1.95 0.68 2.54; O 161: -3.34 0.60 -0.32; In 0: -0.01 4.39 3.79; O 81: -1.86 3.58 3.20; Ga 13: -2.60 2.03 -1.15; Ga 47: -2.33 4.97 0.41; Zn 53: 2.33 -1.44 -2.25; O 125: 3.86 1.93 1.29; Ga 19: -0.03 5.96 -1.40; O 116: -3.10 -2.25 1.49; Ga 43: 0.26 -3.74 -0.71; Ga 15: 3.71 0.92 -0.24; O 96: -1.54 -3.66 -0.80; O 102: 2.80 2.26 4.00", "atoms": [{"line": "O 1s of atom 108", "is": "a hydroxyl's O", "neighbours_(and_how_many_O_each_metal_has)": "Ga at 1.90 Å (4 O), Zn at 2.00 Å (4 O); H at 0.975 Å", "from_the_defect_Å": 0.97, "in_the_perfect_film": "Ga at 1.81 Å (4 O), Zn at 1.89 Å (4 O), In at 2.17 Å (5 O)", "moved_from_there_Å": 0.48, "initial-state_shift_in_r²SCAN_eV": 1.21, "of_which_the_change_from_the_perfect_film_eV": 2.02, "shift_with_the_hole_eV": {"r²SCAN": 1.89, "LAK": 2.03, "HSE06": 1.92}}, {"line": "Ga 2p of atom 37", "is": "the nearest metal to an H on metal", "neighbours": "O at 1.81, 1.83 and 1.84 Å; H at 1.68 Å; nearest metal Ga at 2.86 Å", "from_the_defect_Å": 1.68, "in_the_perfect_film": "O at 1.84, 1.84, 1.84 and 1.85 Å; nearest metal Ga at 2.85 Å", "moved_from_there_Å": 0.15, "initial-state_shift_in_r²SCAN_eV": 0.91, "of_which_the_change_from_the_perfect_film_eV": 0.87, "shift_with_the_hole_eV": {"r²SCAN": 0.76, "LAK": 0.77, "HSE06": 0.8}}], "other_atoms_within_4_Å": {"columns": "the atom (and its neighbours), its distance from the defect in Å, its initial-state shift in r²SCAN, and the change in that from the perfect film, in eV", "rows": ["Ga 32 (3 O and 1 H, was 4 O) 1.74 0.82 1.01", "O 150 (InGa2) 2.14 0.58 0.43", "Ga 42 (4 O) 2.39 0.49 0.75", "Zn 66 (4 O) 2.49 0.19 0.63", "O 121 (Ga3) 2.59 0.52 0.54", "O 128 (Ga3) 2.71 0.70 0.24", "O 91 (InGaZn) 2.75 0.41 0.47", "O 166 (Ga2Zn) 2.79 0.43 0.37", "O 137 (InGa2Zn, was Ga2Zn) 2.84 0.45 0.61", "O 76 (Ga3) 2.84 0.91 0.36", "O 95 (In2Zn) 2.85 0.23 0.53", "O 72 (Ga2Zn) 2.86 0.84 0.39", "Zn 56 (4 O) 2.86 0.12 0.22", "O 147 (InGa2) 2.91 0.34 0.16", "In 3 (6 O) 2.98 0.76 0.22", "Ga 27 (4 O) 2.98 0.07 0.29", "O 103 (Ga2Zn) 3.02 0.77 0.49", "O 161 (InGaZn) 3.08 -0.18 -0.12", "In 0 (4 O, was 5 O) 3.12 0.21 0.69", "O 81 (InGaZn) 3.28 0.01 0.62", "Ga 13 (4 O) 3.32 -0.01 0.05", "Ga 47 (4 O) 3.37 0.38 0.11", "Zn 53 (4 O) 3.55 0.71 0.36", "O 125 (Ga2Zn) 3.62 0.01 0.31", "Ga 19 (4 O) 3.66 0.39 0.16", "O 116 (GaZn2) 3.77 -0.29 -0.06", "Ga 43 (4 O) 3.79 0.32 0.16", "Ga 15 (5 O) 3.82 0.14 0.33", "O 96 (Ga2Zn) 3.87 -0.17 0.11", "O 102 (Zn4) 3.94 0.09 0.36"]}, "initial-state_shifts_in_r²SCAN_of_the_cell's_94_O_other_than_a_hydroxyl's": {"mean_change_from_the_perfect_film_of_the_17_within_4_Å_eV": 0.34, "greatest_eV": {"here": 0.93, "at_the_same_sites_in_the_perfect_film": 0.91}, "number_over_+0.8_eV": {"here": 5, "at_the_same_sites_in_the_perfect_film": 1}}, "rough_addition_to_the_shifts_beside_the_defect_if_it_were_alone,_with_no_background_or_free_carriers,_as_a_point_charge_in_the_film's_calculated_static_permittivity_eV": 0.46, "mean_seconds_for_one_hole_on_16_vCPUs,_with_the_last_two_starting_from_r²SCAN's_orbitals": {"the start in PBEsol": 241, "r²SCAN": 394, "LAK": 392, "HSE06": 2668}, "run_times": ["r²SCAN ground state, with core levels and field gradients, in VASP, 2 runs (168 to 169 atoms): 758 to 778 s each on 16 vCPUs (Intel Xeon).", "single points with a core hole in r²SCAN, then LAK, then HSE06, in VASP, 2 runs (169 atoms): 3,593 to 3,798 s each on 16 vCPUs (AMD EPYC, Intel Xeon).", "LAK ground state, with core levels and field gradients, in VASP (169 atoms): 1,454 s on 16 vCPUs (Intel Xeon).", "HSE06 ground state, with core levels and field gradients, in VASP (169 atoms): 3,074 s on 16 vCPUs (Intel Xeon)."]}